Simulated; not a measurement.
{"step": "SiHOCH3* → SiOCH3* + H*", "face": "ZrSi₂(021)", "about": "Part of a network of reactions for the thermal atomic layer deposition of ZrSi2 on itself. The slab was cut from the crystal at rev-vdW-DF2's lattice (a = 3.698, b = 14.789, c = 3.674 Å), and is 8.9 Å thick, with its lowest 56% of atoms held and Si outermost. In rev-vdW-DF2 it had the lowest surface energy, by only 2.8%, of 36 endings of 9 low-index faces that aren't polar, each in its smallest cell, at chemical potentials midway between those of the film's equilibria with its two neighbouring solids. In rev-vdW-DF2's tests of this slab with Cl, CO and an adatom, a finer k-mesh than the energies' moved an energy of adsorption by up to 0.02 eV (1.3%), a wider cell (where the site was the same) by 0.03 eV (2.3%), and more held layers by 0.10 eV (7.1%), where the percentages are of those energies' mean size. By rev-vdW-DF2's static energies this ending would take up more Si even at the film's Si-poor limit, so a lone fragment here binds to a face that would probably be partly covered.", "method": "Plane-wave PAW DFT in our DFT code. rev-vdW-DF2 made the structures and vibrations, from starts that learned potentials proposed, and r²SCAN+rVV10, optB88-vdW and RPBE are single points on those structures. optB88-vdW is close kin to rev-vdW-DF2, so their agreement shows little, and RPBE has no dispersion, so it binds large fragments too weakly. A star marks what is adsorbed. Each fragment is alone in its cell on a clean face, where a film that grows is crowded and rough. Energies are electronic, with no zero-point energy unless they say so. The slab is Zr18Si36, with its lowest 30 atoms held, in a cell of 0.92 nm² by 27.5 Å, with a dipole correction. Its k-mesh is 2×2 shifted for structures and 3×3 for energies, which are extrapolated from a Gaussian smearing of 0.2 eV. Each energy had a search for lower electronic states. rev-vdW-DF2's also tested for a magnet, and the other methods have spin only where it found one. Wavenumbers are with the slab held still, so by the reduced mass the stretch of a bond to one of its atoms is too low, by up to about half where that atom is much the lighter. Reactants and products are each at their lowest found, and apart, from runs that aren't among those timed here. Atoms count as bonded within 1.22 times the sum of their covalent radii plus 0.1 Å, and hollows of different stacking aren't told apart.", "search": "The learned potential PET-MAD began 18 scans and 40 guesses with the bonds half made, and refined the lowest, which it also tried at 24 other places. Another learned potential climbed from 32 copies of the lowest tops. DFT tried 3 of the lowest paths, and a lower one may exist. Moves between sites and conformers are taken to be faster than the step. One calculator jumped between all these structures, which is the likely cause of any warning on its trajectory's energy.", "known_errors": ["Against 15 barriers of small molecules on Ru, Rh, Ir and NiAl, derived from measurements (three are those of functionals that match molecular beams, one of them RPBE), the mean absolute error was 0.41 eV (46% of the mean size) in rev-vdW-DF2, 0.50 (55%) in r²SCAN+rVV10, 0.35 (39%) in optB88-vdW and 0.16 (18%) in RPBE. On average rev-vdW-DF2 put the 7 from the gas 0.56 eV (77%) too low, the 5 splittings on the surface 0.29 eV (31%) too low and the 3 recombinations 0.28 eV (22%) too high. In rev-vdW-DF2, 29 differences between them of over 0.2 eV (0.87 on average) were 58% off, and 86% had the right sign. So rev-vdW-DF2 missed our pass mark (0.2 eV and 25%, with differences under 50% off and 85% right in sign). RPBE met it. Trends between faces are barely tested. No measured case had a halogen, a precursor or a large ligand, or was on Mo or a silicide.", "A random 162 steps were searched again on PET-MAD alone, about three times as hard and from another seed. In rev-vdW-DF2 its top was over 0.1 eV lower (about 14% of a typical barrier) in 24, and that much higher in 11. Only 10 of the lower ones were converged saddles that lead to the products, and those were at most 0.5 eV lower.", "As a test of the program alone, VASP made r²SCAN+rVV10 single points on the same structures for 1099 steps of smaller fragments without spin. Its barriers differed from our DFT code's by a mean 0.004 eV (0.6% of their mean size), and by at most 0.03."], "outcome": "The top is a saddle that was converged on DFT's forces, with a negative curvature along its mode. DFT relaxations from its two sides gave the structures before and after it. Those could stop at 0.05 eV/Å, so either may be a shelf and no true minimum.", "top_above_the_reactants_eV": {"rev-vdW-DF2": 0.27, "r²SCAN+rVV10": 0.27, "optB88-vdW": 0.34, "RPBE": 0.03, "range": "0.31 eV, 136% of their mean size (0.07 eV without RPBE)"}, "reaction_energy_eV": {"rev-vdW-DF2": -0.63, "r²SCAN+rVV10": -0.69, "optB88-vdW": -0.53, "RPBE": -0.9, "range": "0.37 eV, 54% of their mean size (0.16 eV without RPBE)", "signs": "agree"}, "rates": {"about": "By transition-state theory, at kT/h over the highest in free energy of the top and the two sides, with no tunnelling, diffusion or count of equivalent paths. Where two fragments meet, a constant is per site, and is to be multiplied by both coverages. The adsorbate's atoms vibrate harmonically on a rigid slab, with imaginary modes and those under 50 cm⁻¹ raised to that, which understates the entropy of what is loosely bound.", "°C": [200, 300, 400], "forward": {"rev-vdW-DF2_zero_point_change_to_the_top_eV": -0.09, "rev-vdW-DF2_prefactor_over_the_top_at_300_°C_per_s": "6.4e+13", "log10_rate_constant_per_s": {"rev-vdW-DF2": [11.8, 12.2, 12.5], "r²SCAN+rVV10": [11.8, 12.2, 12.5], "optB88-vdW": [11.1, 11.6, 12.0], "RPBE": [13.0, 13.1, 13.1], "range": [1.9, 1.5, 1.1], "range_without_RPBE": [0.7, 0.6, 0.5]}}, "backward": {"rev-vdW-DF2_zero_point_change_to_the_top_eV": -0.05, "rev-vdW-DF2_prefactor_over_the_top_at_300_°C_per_s": "5.5e+12", "log10_rate_constant_per_s": {"rev-vdW-DF2": [3.7, 5.3, 6.4], "r²SCAN+rVV10": [3.0, 4.8, 6.0], "optB88-vdW": [4.0, 5.6, 6.7], "RPBE": [2.0, 3.8, 5.0], "range": [2.0, 1.8, 1.7], "range_without_RPBE": [1.0, 0.8, 0.7]}}}, "in_rev-vdW-DF2": {"apart": {"SiHOCH3*": "O to 1 Zr; Si to 2 Si and 2 Zr", "SiOCH3*": "Si to 3 Si and 2 Zr", "H*": "H to 1 Si and 1 Zr"}, "along_the_path": {"before": {"eV_against_the_top_on_the_structures_mesh": -0.27, "parting_Si6–H7_Å": 1.62, "bonded": "Si to 2 Si and 2 Zr; H to 1 Zr"}, "top": {"eV_against_the_top_on_the_structures_mesh": 0.0, "parting_Si6–H7_Å": 2.08, "bonded": "Si to 2 Si and 2 Zr; H to 1 Zr"}, "after": {"eV_against_the_top_on_the_structures_mesh": -0.1, "parting_Si6–H7_Å": 2.9, "bonded": "Si to 2 Si and 2 Zr; H to 1 Si and 1 Zr"}}, "at_the_top": {"bonds_to_the_slab_Å": {"Si6–Si(s)": [2.28, 2.33], "Si6–Zr(s)": [2.76, 3.08], "H7–Zr(s)": [2.02]}, "own_bonds_Å": {"C1–H2": 1.1, "C1–H3": 1.1, "C1–H4": 1.1, "C1–O5": 1.44, "O5–Si6": 1.65}, "bader_charge_e": -0.49, "bader_charges_e": {"C1": 0.48, "H2": 0.03, "H3": 0.02, "H4": 0.02, "O5": -1.34, "Si6": 0.69, "H7": -0.39}, "work_function_eV": {"clean": 4.95, "with_it": 4.51}, "d_band_centre_of_the_bonded_atoms_when_clean_eV": 1.29, "largest_move_of_a_slab_atom_Å": 0.17, "wavenumbers_cm-1": "682i 42 73 92 120 176 201 279 364 627 758 1039 1132 1152 1251 1424 1441 1442 2917 2979 3032", "structure_Å": "C1 0.00 0.00 3.16; H2 0.16 -0.09 4.24; H3 -0.69 -0.80 2.83; H4 -0.45 0.98 2.93; O5 1.28 -0.14 2.53; Si6 1.47 -0.07 0.90; H7 -0.13 -1.32 0.44; Zr(s) 0.86 -1.63 -1.30; Zr(s) 2.97 1.51 -1.29; Si(s) 0.21 1.24 -0.48; Si(s) 3.44 -1.04 0.11"}}, "run_times": ["a search for a fragment's poses with the learned potential PET-MAD (61 atoms): 451 s on 16 vCPUs (Intel Xeon).", "a search for a step's saddles with the learned potential PET-MAD (61 atoms): 561 s on 16 vCPUs (AMD EPYC).", "rev-vdW-DF2 search for a saddle and its ends in our DFT code, with the learned potential PET-MAD choosing the steps, 2 runs (61 atoms): 137 to 290 s each on 16 vCPUs (AMD EPYC, Intel Xeon).", "rev-vdW-DF2 relaxation of a slab in our DFT code (54 atoms): 18 s on 16 vCPUs (AMD EPYC).", "rev-vdW-DF2 single point on a slab in our DFT code, with a search for lower electronic states, 3 runs (54 to 61 atoms): 10 to 330 s each on 16 vCPUs (AMD EPYC, Intel Xeon).", "r²SCAN+rVV10 single point on a slab in our DFT code, with a search for lower electronic states, 2 runs (54 to 61 atoms): 94 to 227 s each on 16 vCPUs (AMD EPYC, Intel Xeon).", "optB88-vdW single point on a slab in our DFT code, with a search for lower electronic states, 2 runs (54 to 61 atoms): 33 to 75 s each on 16 vCPUs (AMD EPYC, Intel Xeon).", "RPBE single point on a slab in our DFT code, with a search for lower electronic states, 2 runs (54 to 61 atoms): 32 to 42 s each on 16 vCPUs (AMD EPYC, Intel Xeon).", "searches for saddles and their ends with a learned potential, and not DFT (61 atoms): 21 s on one shared H100.", "rev-vdW-DF2 force constants of an adsorbate by finite differences in our DFT code, 2 runs (61 atoms): 215 to 293 s each on 16 vCPUs (AMD EPYC, Intel Xeon)."]}